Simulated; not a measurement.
{"formula": "Ni6Rh2Pt", "space_group": "C2/m", "property": "orbital make-up of the electronic states", "method": {"name": "r²SCAN, with Löwdin's projections of the states", "program": "our DFT code", "known_error": "In our tests on 61 crystals, our DFT code and VASP agreed within 0.05 eV on a centre and 1 point on a share nine times in ten, but another choice of orbitals often changes a share by 10 to 60% of itself, and typically moves a centre by 0.1 eV, or by 0.3 for an early metal's d and 0.7 for a metal's p."}, "notes": ["Our DFT code projects the states on free atoms' orbitals, made orthogonal by Löwdin's method, and our own script averages over energy, so counts and shares are approximate.", "A shell's centre is the mean energy of the middle 80% of its filled states, over all its element's atoms, and its marks are the means around their 10% and 90% points. Its count includes its share of the bonds, so a formally empty shell has one too.", "Energies are from the Fermi level, and states are counted down to −12 eV. A shell may have gaps between its marks, so its centre is a mean and needn't be a level. Weight in a distant band can pull a mark far out, and the centre too.", "Densities of states are of both spins, and are converged to about 5%, except beside narrow peaks and in dips. Those at the Fermi level are averaged over about 0.1 eV, so beside a steep edge they take in its tail.", "The rest of the states lies in shells that aren't named, such as most elements' outer s, or in no orbital, as between the atoms. Most metals' empty p shells aren't projected on, so their neighbours' counts and shares take in part of that weight.", "These states are calculated without spin–orbit coupling, which would split Pt 5d.", "The remaining notes are on the crystal's structure and ground state.", "The magnetic orders were compared without spin–orbit coupling, which is strong on Rh, and can change which is lowest.", "r²SCAN can give a metal moments that are too large, or that the real one lacks, and can choose the wrong order."], "values": {"filled_shells": {"Ni 3d": {"electrons_per_atom": 8.7, "centre_eV": -2.29, "lower_mark_eV": -4.4, "upper_mark_eV": -0.7}, "Rh 4d": {"electrons_per_atom": 8.3, "centre_eV": -3.03, "lower_mark_eV": -5.5, "upper_mark_eV": -0.7}, "Pt 5d": {"electrons_per_atom": 9.0, "centre_eV": -3.88, "lower_mark_eV": -5.8, "upper_mark_eV": -1.0}}, "states_at_the_fermi_level_per_eV_per_atom": 1.09, "mean_states_per_eV_per_atom_in_ranges_from_the_fermi_level": {"−1.5 to 0 eV": 1.66, "−0.3 to 0 eV": 1.02, "0 to 0.3 eV": 1.07, "0 to 1.5 eV": 0.73}, "shares_at_the_fermi_level_percent": {"Ni 3d": 69, "Rh 4d": 17, "Pt 5d": 7, "the rest": 7}, "states_at_the_fermi_level_per_eV_per_atom_of_its_element": {"Ni 3d": 1.13, "Rh 4d": 0.86, "Pt 5d": 0.7}}, "structure": {"cell": {"a": 8.052, "b": 3.66, "c": 7.684, "beta": 107.53}, "sites": [["Ni", "4i", 0.0038, 0, 0.3416], ["Ni", "4i", 0.3361, 0, 0.1177], ["Ni", "4i", 0.3384, 0, 0.4482], ["Rh", "4i", 0.3234, 0, 0.7647], ["Pt", "2a", 0, 0, 0]], "relaxed_in": "r²SCAN", "starting_structure": "a calculated one from the Alexandria database"}, "ground_state": {"method": "r²SCAN", "program": "our DFT code", "energy_above_hull_meV_per_atom": 20, "magnetic_order": "ferromagnetic"}, "notes_on_the_results": {"notes": ["Within 1.5 eV of the Fermi level the density of states, per eV and atom and averaged over about 0.1 eV, is highest (2.51) at the lower end of that range. Within 1.5 eV of the Fermi level it is lowest (0.28) at the upper end of that range."]}, "run_times": {"this_property": ["Our DFT code, r²SCAN single point with density of states (9 atoms, 605 k-points, 3,600-point k-mesh for the density of states, spin-polarised): 2.5 min on 16 vCPUs (AMD EPYC)."]}}